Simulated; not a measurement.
{"formula": "BaPtP", "space_group": "P-6m2", "property": "plasma frequency and Fermi velocity", "method": {"name": "r²SCAN", "program": "The DFT code and BoltzTraP2 26.3.1", "known_error": "In our tests on 28 metals, its plasma frequencies missed the measured ones by 13% in the median and were mostly too high, most of all in the magnets Fe and FeSn, at 1.7 and 2.6 times the measured."}, "notes": ["BoltzTraP2 interpolated the bands from 240 irreducible k-points. The sums over the Fermi surface are at 300 K, without spin–orbit coupling. The plasma frequency is Drude's, unscreened. All electrons are taken to have one mean free path λ, which isn't calculated. Correlations that make electrons heavier are left out."], "structure": {"cell": {"a": 4.159, "c": 4.855}, "sites": [["Ba", "1a", 0, 0, 0], ["Pt", "1d", "1/3", "2/3", 0.5], ["P", "1f", "2/3", "1/3", 0.5]], "relaxed_in": "r²SCAN", "starting_structure": "a calculated one from the Alexandria database"}, "values": {"plasma_frequency_eV": 4.66, "rms_fermi_velocity_1e5_m_per_s": 6.77, "resistivity_times_mean_free_path_1e-16_ohm_m2": 17.2, "lowest_plasma_frequency_eV": 1.13, "highest_plasma_frequency_eV": 5.65, "resistivity_times_mean_free_path_along_best_axis_1e-16_ohm_m2": 12.1, "resistivity_times_mean_free_path_along_worst_axis_1e-16_ohm_m2": 124}, "ground_state": {"method": "r²SCAN", "program": "dft", "energy_above_hull_meV_per_atom": 73, "magnetic_order": "none"}, "notes_on_the_results": {"notes": ["The plasma frequency is 5.65 eV in the ab plane and 1.13 along c, with a root mean square of 4.66. On their own k-mesh, these sums have 0.44 states per eV and atom at the Fermi level.", "The resistivity times λ is 12.1 × 10⁻¹⁶ Ω m² in the ab plane and 124 along c, with a harmonic mean of 17.2.", "The remaining notes are on the crystal's structure and ground state.", "The crystal lies 73 meV per atom above another structure of this formula, one from the Materials Project in space group P2_13."]}, "run_times": {"this_property": ["r²SCAN single point with band energies, 3 runs (3 atoms, 800 k-points): from 10 s (bands at 96 k-points) to 13 s (bands at 320 k-points) on 4 vCPUs (Intel Xeon), summing to 33 s.", "BoltzTraP2, band interpolation and Boltzmann transport, 2 runs (3 atoms, 2 bands): 7 s (96 irreducible k-points) and 7 s (240 irreducible k-points) on 4 vCPUs (Intel Xeon).", "Together these used 3.1 vCPU-minutes."]}}